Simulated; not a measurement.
{"formula": "AlF3", "space_group": "Cmcm", "property": "band gap under pressure", "method": {"name": "r²SCAN, from cells of slightly less and more volume with the shape and atoms relaxed, at 0 K", "program": "dft", "known_error": "In our tests of r²SCAN on nine mostly stiff crystals without moments, the gap's dE/d ln V was on average 1.0 eV from the measured one and its dE/dP 7 meV per GPa, though a soft crystal's error per GPa can be many times that."}, "notes": ["The remaining notes are on the crystal's structure and ground state.", "A real form can lie above another if it is made at high pressure or temperature. DFT can also misrank two forms, as r²SCAN puts rutile above anatase, and hcp Co above bcc.", "The gap of a halide in r²SCAN is typically 25 to 35% too narrow, by our tests."], "values": {"gap_slope_with_pressure_meV_per_GPa": 125, "gap_slope_with_log_volume_eV": -6.02, "least_direct_gap_slope_with_log_volume_eV": -6.02, "hydrostatic_bulk_modulus_GPa": 48.2}, "measured": ["Measured on AlF3 (R-3c): bulk modulus 53.06 GPa (powder, 295 K, diamond-anvil X-ray diffraction)."], "structure": {"cell": {"a": 6.927, "b": 11.936, "c": 7.083}, "sites": [["Al", "4a", 0, 0, 0], ["Al", "8d", 0.25, 0.25, 0], ["F", "4c", 0, 0.0274, 0.25], ["F", "8f", 0, 0.2861, 0.0355], ["F", "8g", 0.2223, 0.7269, 0.25], ["F", "16h", 0.1841, 0.1051, 0.5313]], "relaxed_in": "r²SCAN", "starting_structure": "a measured one from the Crystallography Open Database"}, "ground_state": {"method": "r²SCAN", "program": "dft", "energy_above_hull_meV_per_atom": 8, "band_gap_eV": 8.91, "magnetic_order": "none"}, "notes_on_the_results": {"notes": ["With 2% less and more volume (steps of 0.02 in ln V), and the shape and atoms relaxed, the pressure changes by +1.04 and −0.89 GPa, which is a bulk modulus of 48.2 GPa. Each 1% of volume changes a by 0.22%, b by 0.34% and c by 0.44%.", "The r²SCAN gap changes by +121 meV when squeezed and by −119 meV when stretched, so dE/d ln V is −6.02 eV and dE/dP is 125.0 meV per GPa.", "The gap stays direct, so the least direct gap has nearly the same slope.", "The remaining notes are on the crystal's structure and ground state.", "The crystal lies 8 meV per atom above another structure of this formula, a measured one (COD 1000467) in space group R-3c."]}, "run_times": {"this_property": ["r²SCAN relaxation in a fixed cell, 6 runs (24 atoms, 128 k-points): from 8 s (1 step) to 42 s (4 steps) on 16 vCPUs (AMD EPYC), summing to 1.9 min.", "r²SCAN single point with band energies, 3 runs (24 atoms, 36 k-points, bands at 36 k-points): 6 to 7 s each on 16 vCPUs (AMD EPYC), summing to 20 s.", "Together these used 36 vCPU-minutes."]}}